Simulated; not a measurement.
{"formula": "Ca2Ga2O5", "space_group": "Ima2", "property": "core-level shift in X-ray photoemission", "of": {"line": "Ga 2p", "reference": "gallium, in space group 64"}, "method": {"name": "r²SCAN without spin–orbit coupling, with a core electron taken out of one atom in a supercell of 144 atoms, and the valence electrons relaxed (ΔSCF). Our own script subtracts the reference crystal's result", "program": "VASP 6.6.1, with our DFT code and pydefect 0.10.1 for a charged supercell's images", "known_error": "In our tests on 16 lines of oxides with a gap, 11 shifts were 0.4 to 1.5 eV above the measured ones, by 1.1 on average, and the others, which were Ti's and those of the narrow-gap Bi₂O₂Se, were up to 0.8 below them."}, "notes": ["The hole leaves the supercell charged. The screening part includes a correction of +0.46 eV for its periodic images, with the electrons' permittivity of 3.6 to 3.7 that our DFT code gives in r²SCAN.", "Counted from the valence band's top, as the known error's measurements of such crystals are too, a shift tells as much of that top as of the atom's charge. Counted from the Fermi level, as most spectra are, the line would lie higher by up to that top's real distance from the conduction band. The top is r²SCAN's, whose error differs between kinds of state, so a small shift between two crystals with unlike tops may be the functional's.", "The sites of Ga are numbered as the structure lists them, and a value without a site is the mean over its atoms.", "A positive shift is a higher binding energy than the reference's. The initial-state part is from the level's depth in the ground state, and the screening part is positive where the hole is screened less well than in the reference. Satellites, vibrations and surfaces are left out.", "The level's depth is from the crystal's own cell, and the screening part from two runs of the supercell with the same settings, with the hole and without. There the hole's atom is a species of its own, and the others may have softer PAW files.", "The reference was calculated at its measured structure.", "The remaining notes are on the crystal's structure and ground state.", "The gap in r²SCAN is typically 20 to 30% too narrow, by our tests."], "values": {"binding_energy_from_the_valence_band_top_eV": 1115.77, "binding_energy_shift_eV": -0.63, "initial_state_part_eV": -2.77, "screening_part_eV": 2.14, "binding_energy_from_the_valence_band_top_by_site_eV": {"Ga1": 1115.65, "Ga2": 1115.89}, "binding_energy_shift_by_site_eV": {"Ga1": -0.75, "Ga2": -0.51}, "initial_state_part_by_site_eV": {"Ga1": -2.89, "Ga2": -2.65}, "screening_part_by_site_eV": {"Ga1": 2.14, "Ga2": 2.14}, "counted_from": "the valence band's top", "reference_counted_from": "the Fermi level"}, "structure": {"cell": {"a": 14.581, "b": 5.57, "c": 5.351}, "sites": [["Ca", "8c", 0.1071, 0.0276, 0], ["Ga", "4a", 0, 0, 0.4884], ["Ga", "4b", 0.25, 0.5706, 0.0354], ["O", "4b", 0.25, 0.6238, 0.3855], ["O", "8c", 0.0142, 0.7458, 0.2401], ["O", "8c", 0.1411, 0.0702, 0.4581]], "relaxed_in": "r²SCAN", "starting_structure": "a calculated one from the Materials Project"}, "ground_state": {"method": "r²SCAN", "program": "our DFT code", "energy_above_hull_meV_per_atom": 9, "magnetic_order": "none"}, "run_times": {"this_property": ["Our DFT code, r²SCAN DFPT permittivity and Born charges with their ground state (18 atoms, 120 k-points): 2.6 min on 16 vCPUs (AMD EPYC).", "pydefect, image-charge correction: 2 s on 4 vCPUs (AMD EPYC).", "Its runs, timed or not, include those on its reference."]}}